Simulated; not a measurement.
{"formula": "La5Al2Te2", "space_group": "Cmce", "property": "electric field gradients and quadrupole couplings", "method": {"name": "r²SCAN+rVV10", "program": "dft", "known_error": "In our tests on 74 crystals, none a known magnet or with a U, 83 quadrupole couplings lay typically 10% from the measured ones, but small ones can be far off, and in four salts with nearly degenerate d orbitals Fe's Mössbauer splittings were mostly 1.6 to 3 times too large."}, "notes": ["The gradients are for atoms at rest. Vzz is the tensor's principal value of largest size. A coupling is the size of eQVzz/h, for the isotope's tabulated quadrupole moment Q (Stone, IAEA, INDC(NDS)-0833, 2021). A site's number counts its element's sites in the structure's order.", "Spin–orbit coupling is left out, which can move the gradients at and beside Te. In our tests it moved some heavy elements' by next to nothing, and Bi's in Bi₂Se₃ by over half.", "The gradients are those of the magnetic state, whose order, uneven filling of the orbitals or slight distortion can give a site a gradient or an asymmetry that the structure's symmetry forbids. Where it makes a site's atoms differ, the largest is given. An NQR line leaves out the hyperfine field of that order, which would split it.", "The remaining notes are on the crystal's structure and ground state.", "r²SCAN+rVV10 can give a metal moments that are too large, or that the real one lacks, and can choose the wrong order."], "caution": "Some of these results are doubtful; see the notes after them.", "values": {"sites": {"La1": {"Vzz_1e21_V_per_m2": 8.06, "asymmetry": 0.23, "isotope": "139La", "quadrupole_coupling_size_MHz": 40.1, "highest_NQR_line_MHz": 8.55}, "La2": {"Vzz_1e21_V_per_m2": 3.49, "asymmetry": 0.83, "isotope": "139La", "quadrupole_coupling_size_MHz": 17.4, "highest_NQR_line_MHz": 3.45}, "Al": {"Vzz_1e21_V_per_m2": 0.69, "asymmetry": 0.91, "Vzz_axis": "towards a neighbouring Al", "isotope": "27Al", "quadrupole_coupling_size_MHz": 2.45, "highest_NQR_line_MHz": 0.658}, "Te": {"Vzz_1e21_V_per_m2": 0.54, "asymmetry": 0.9}}}, "structure": {"cell": {"a": 16.28, "b": 8.432, "c": 8.386}, "sites": [["La", "4a", 0, 0, 0], ["La", "16g", 0.1322, 0.1736, 0.3291], ["Al", "8f", 0, 0.1146, 0.6142], ["Te", "8d", 0.2045, 0, 0]], "relaxed_in": "r²SCAN+rVV10", "starting_structure": "a calculated one from the Alexandria database"}, "ground_state": {"method": "r²SCAN+rVV10", "program": "dft", "energy_above_hull_meV_per_atom": 21, "magnetic_order": "ferromagnetic", "kind_of_order_is_decided_in_this_method": false}, "notes_on_the_results": {"notes": ["At Al, a coarser mesh of k-points changes the gradient by 5%.", "By Löwdin's projections, Al's p orbital along the axis of Vzz holds 0.74 electrons, and the two across it 0.86 each on average. These counts move charge from anions to cations, so they compare only between sites with like neighbours, and to about 0.03 electron. In our tests an imbalance of under 0.2 electron followed the gradient poorly.", "At La1, La2 and Te, a coarser mesh of k-points may change the gradient by up to a quarter, or by 0.04 × 10²¹ V/m² where it is small.", "Where the asymmetry is near 1, Vzz's sign and axis say little.", "The remaining notes are on the crystal's structure and ground state.", "The magnetic order is undecided, since the lowest states are too close to rank with confidence."]}, "run_times": {"this_property": ["r²SCAN+rVV10 single point with electric field gradients, 2 runs (18 atoms, spin-polarised): 83 s (144 k-points) and 90 s (320 k-points) on 16 vCPUs (AMD EPYC).", "r²SCAN+rVV10 single point (18 atoms, 144 k-points, spin-polarised): 80 s on 16 vCPUs (AMD EPYC).", "Together these used 67 vCPU-minutes."]}}